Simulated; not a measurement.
{"subject": "Segregation of Si in place of Al to the Σ9 (221)[1-10] symmetric tilt boundary of RuAl (CsCl type)", "series": ["Guests in place of Al at the Σ9 (221)[1-10] symmetric tilt boundary of RuAl (CsCl type), in which the guest changes", "Si in place of Al at the grain boundaries of RuAl (CsCl type), in which the boundary changes"], "method": "Plane-wave PAW r²SCAN, at a cutoff of 450 eV, with no spin–orbit coupling, zero-point energy or entropy. The periodic cell has 144 sites and one guest for every 0.80 nm² of the boundary, 8.9 Å from its images. Its size is fixed, and its second boundary, whose atoms are held, is 12.2 Å away. The learned potential PET-MAD proposed forms at the boundary from 36 starts. r²SCAN relaxed 4 of those forms, mostly the likeliest to be lowest. The perfect crystal, in a cell of 128 sites, was searched likewise. Throughout, the perfect crystal included, the guest replaces one Al atom. It may prefer another sort of site, which isn't compared here. A guest beside a vacancy wasn't tried, and a large one may lie lower there. Relaxations ran to 0.015 eV/Å, looser than the program's default, on 5 k-points with a Gaussian smearing of 0.25 eV. Each energy is a single point on 30 k-points, at a smearing of 0.15 eV, with a search for lower electronic states, extrapolated to no smearing. In those the program solves a few k-points and interpolates to the rest, which isn't its default, and the search's trials take a coarser mesh. The other cells' meshes are about as dense. The other methods are such single points on r²SCAN's lowest structures, scaled to their own volume of RuAl: PBEsol (360 eV, lengths × 0.9975) and RPBE (360 eV, lengths × 1.0131). Neighbours are an element's atoms up to 1.25 times as far as its nearest. A segregation energy is a form's energy less that of the guest's lowest form in the perfect crystal, so a negative one means that the boundary binds it. Whether the guest would dissolve or precipitate isn't tested.", "known_errors": "In our tests on 6 cases in conducting compounds, twice the area moved the lowest segregation energy by 0.03 eV on average (3% of the mean size, and at most 0.05 eV), and the change in the work of separation by 0.02 eV on average (2% of the mean size, and at most 0.03 eV). Harder searches on other potentials found a form over 0.05 eV lower, in the bulk or at the boundary, in 1 of 20 random cases, and on the faces in 1 of 20. The wider cells were of NiAl, RuAl and TiN, the searches were in those, ZrN and TaN, and neither had a silicide or an antisite.", "lab_check": "Too few measurements could be compared to pass or fail our segregation energies in conducting compounds. Against the only one, a loosely measured free energy in NiAl, r²SCAN bound the guest too strongly, by 438% of the measured size.", "clean_boundary": {"method": "r²SCAN", "crystal": "CsCl type", "sigma": 9, "disorientation_deg": 38.94, "energy_J_m2": 1.582, "excess_volume_A": 0.28, "work_of_separation_J_m2": 3.98, "roomiest_hole_radius_A": 2.03, "roomiest_hole_radius_in_the_bulk_A": 1.67, "repeat_in_coincidence_cells": 1, "found_by": "A search of 1,009 trials on interatomic potentials, ranked by the learned PET-MAD, varied the grains' slide, the boundary's number of atoms and its repeat, at the crystal's composition. r²SCAN relaxed the lowest candidates, and this is the lowest of those that ended soundly, or the simplest that ties with it. Another form lies within 3% of its energy."}, "in_the_perfect_crystal": [{"form": "in place of Al", "r²SCAN": {"site_without_the_guest": {"neighbours": "8 Ru at a mean 2.58 Å and 6 Al at a mean 2.98 Å", "Voronoi_volume_A3": 13.3}, "guest_to_neighbours_A": {"Ru": [2.52, 2.52, 2.52, 2.53, 2.53, 2.53, 2.53, 2.53], "Al": [3.02, 3.02, 3.02, 3.02, 3.02, 3.02]}, "guest_Voronoi_volume_A3": 12.7, "largest_move_of_the_host_A": 0.06, "guest_Bader_charge_e": 0.58}}], "at_the_boundary": [{"form": "in place of Al, on the plane (the tightest site)", "such_places_per_nm2": 3.75, "r²SCAN": {"site_without_the_guest": {"neighbours": "6 Ru at a mean 2.48 Å and 5 Al at a mean 2.78 Å", "Voronoi_volume_A3": 12.7}, "guest_to_neighbours_A": {"Ru": [2.27, 2.27, 2.44, 2.44, 2.55, 2.55], "Al": [2.75, 2.75, 2.75, 2.75, 2.97]}, "guest_Voronoi_volume_A3": 12.3, "largest_move_of_the_host_A": 0.07, "guest_Bader_charge_e": 0.7, "segregation_energy_eV": -0.32}}, {"form": "in place of Al, 2.6 Å from the plane", "such_places_per_nm2": 7.49, "r²SCAN": {"site_without_the_guest": {"neighbours": "8 Ru at a mean 2.57 Å and 6 Al at a mean 3.13 Å", "Voronoi_volume_A3": 13.3}, "guest_to_neighbours_A": {"Ru": [2.44, 2.44, 2.44, 2.45, 2.51, 2.57, 2.57, 2.67], "Al": [2.86, 2.97, 2.97, 3.18]}, "guest_Voronoi_volume_A3": 12.7, "largest_move_of_the_host_A": 0.2, "guest_Bader_charge_e": 0.63, "segregation_energy_eV": -0.15}}, {"form": "in place of Al, 1.7 Å from the plane", "such_places_per_nm2": 7.49, "r²SCAN": {"site_without_the_guest": {"neighbours": "7 Ru at a mean 2.60 Å and 7 Al at a mean 3.00 Å", "Voronoi_volume_A3": 14.1}, "guest_to_neighbours_A": {"Ru": [2.45, 2.48, 2.48, 2.48, 2.58, 2.64, 2.64], "Al": [2.77, 2.77, 2.78, 3.02, 3.02, 3.42]}, "guest_Voronoi_volume_A3": 13.5, "largest_move_of_the_host_A": 0.22, "guest_Bader_charge_e": 0.43, "segregation_energy_eV": 0.26}}, {"form": "in place of Al, 0.7 Å from the plane (the roomiest site)", "such_places_per_nm2": 3.75, "r²SCAN": {"site_without_the_guest": {"neighbours": "10 Ru at a mean 2.82 Å and 7 Al at a mean 3.35 Å", "Voronoi_volume_A3": 16.3}, "guest_off_that_site_A": 0.7, "guest_to_neighbours_A": {"Ru": [2.47, 2.47, 2.48, 2.49, 2.57, 2.57], "Al": [2.92, 2.97, 2.97, 3.12]}, "guest_Voronoi_volume_A3": 15.3, "largest_move_of_the_host_A": 0.11, "guest_Bader_charge_e": 0.48, "segregation_energy_eV": 0.58}}], "lowest_form": {"segregation_energy_eV": {"r²SCAN": -0.32, "PBEsol": -0.3, "RPBE": -0.32}, "agreement": "The methods agree on the sign. In r²SCAN, PBEsol and RPBE the boundary binds the guest. They span 0.02 eV, or 6% of the largest."}, "cohesion": {"method": "The cell is parted at the weakest cut that was found for the clean boundary (others may be as weak) by 13 Å of vacuum, with a dipole correction, and relaxed. The change in the work of separation is the guest's energy on the faces less that in its lowest form at the boundary (Rice and Wang's measure), so a positive one strengthens it and a negative one embrittles it. This is ideal brittle parting, with no plasticity, and it matters only as far as the guest gathers there. r²SCAN relaxed 6 of the potential's forms on the faces.", "lab_check": "Too few measurements could be compared to pass or fail our changes to cohesion in conducting compounds. r²SCAN had the right sign for 0 of 2 guests that mechanical tests find to strengthen NiAl's boundaries, or for 2 of 2 with the guest left where the cut finds it. No other compound was checked.", "doubts": ["Some of these results are doubtful; see the notes after them."], "with_the_guest_in_its_lowest_form_on_or_just_under_either_face": {"form": "in place of Al, 0.4 Å beneath the outermost plane of a face that ends in Al and Ru, though open to the vacuum", "r²SCAN": {"site_without_the_guest": {"neighbours": "6 Ru at a mean 2.54 Å and 3 Al at a mean 2.95 Å"}, "guest_to_neighbours_A": {"Ru": [2.42, 2.42, 2.42, 2.45, 2.45, 2.5], "Al": [2.79, 2.99, 2.99]}, "largest_move_of_the_host_A": 0.19, "guest_Bader_charge_e": 0.51, "change_in_work_function_eV": 0.0, "segregation_energy_eV": -0.15}, "change_in_work_of_separation_eV_per_guest": {"r²SCAN": 0.17, "PBEsol": 0.06, "RPBE": 0.05}, "at_this_coverage": {"r²SCAN": {"J_m2": 0.03, "percent_of_the_clean_work": 0.9}}, "agreement": "In r²SCAN and PBEsol it raises the work of separation of the boundary. In RPBE the value is within 0.05 eV of zero. They span 0.12 eV, or 71% of the largest."}, "with_the_guest_left_where_that_cut_finds_it": {"form": "in place of Al, in the outermost plane of a face that ends in Al and Ru", "r²SCAN": {"site_without_the_guest": {"neighbours": "4 Ru at a mean 2.50 Å and 3 Al at a mean 2.88 Å"}, "guest_to_neighbours_A": {"Ru": [2.33, 2.41, 2.41, 2.41], "Al": [2.79, 2.84, 2.84]}, "largest_move_of_the_host_A": 0.1, "guest_Bader_charge_e": 0.49, "change_in_work_function_eV": 0.07, "segregation_energy_eV": -0.05}, "change_in_work_of_separation_eV_per_guest": {"r²SCAN": 0.27, "PBEsol": 0.35, "RPBE": 0.23}, "at_this_coverage": {"r²SCAN": {"J_m2": 0.05, "percent_of_the_clean_work": 1.4}}, "agreement": "The methods agree on the sign. In r²SCAN, PBEsol and RPBE it raises the work of this parting, which isn't the easiest. They span 0.12 eV, or 34% of the largest."}, "notes_on_the_results": {"doubts": ["In r²SCAN, PBEsol and RPBE, on the faces, the cell without the guest is magnetic, and the guest can change its moments.", "So its faces are metastable, and the value of a guest that disturbs them is unsure by up to about 0.4 eV."]}}, "structure": {"about": "The lowest form at the boundary, relaxed in r²SCAN, in Å, from the guest outwards. The boundary is normal to z.", "cell": [[6.328, 6.328, 0.0], [-6.328, 6.328, 0.0], [0.0, 0.0, 24.43]], "atoms": "Si 0.00 0.00 0.00; Ru 0.00 0.82 -2.12; Ru 0.00 0.82 2.12; Ru 0.00 -2.09 1.26; Ru 0.00 -2.09 -1.26; Ru -2.06 1.50 0.00; Ru 2.06 1.50 0.00; Al -2.12 -0.54 -1.67; Al -2.12 -0.54 1.67; Al 2.12 -0.54 1.67; Al 2.12 -0.54 -1.67; Al 0.00 2.97 -0.01; Al 0.00 -1.27 3.68; Al 0.00 -1.27 -3.68; Al -2.10 2.12 -2.65; Al -2.10 2.12 2.65; Al 2.10 2.12 -2.65; Al 2.10 2.12 2.65; Al -2.12 -3.41 0.00; Al 2.12 -3.41 0.00; Al -4.22 0.03 0.00; Al 4.22 0.03 0.00; Ru -2.11 -2.70 2.95; Ru 2.11 -2.70 2.95; Ru -2.11 -2.70 -2.95; Ru 2.11 -2.70 -2.95; Ru -2.10 0.11 -4.16; Ru -2.10 0.11 4.16; Ru 2.11 0.11 -4.16; Ru 2.11 0.11 4.16; Ru 0.00 3.63 2.94; Ru 0.00 3.62 -2.94; Ru 0.00 -4.78 0.00; Ru -4.21 0.84 -2.19; Ru -4.22 0.85 2.19; Ru 4.22 0.85 2.19; Ru 4.22 0.84 -2.19; Ru -2.11 4.20 -1.26; Ru -2.11 4.20 1.26; Ru 2.12 4.20 1.26; Ru 2.12 4.20 -1.26; Al 0.00 1.55 4.63; Al 0.00 1.55 -4.63; Al 0.00 -4.19 2.64; Al 0.00 -4.19 -2.64; Al -4.22 -1.26 3.68; Al -4.22 -1.26 -3.68; Al 4.22 -1.26 3.68; Al 4.22 -1.27 -3.68; Al 0.00 5.80 -1.67; Al 0.00 5.81 1.67; Ru 0.00 -3.40 5.09; Ru 0.00 -3.40 -5.09; Ru 0.00 -0.58 6.10; Ru 0.00 -0.58 -6.10; Ru -2.11 2.93 -5.09; Ru -2.11 2.93 5.09; Ru 2.11 2.93 5.09; Ru 2.11 2.93 -5.09; Al -2.11 -2.03 5.55; Al -2.11 -2.03 -5.55; Al 2.11 -2.03 5.55; Al 2.11 -2.03 -5.55; Al -4.22 1.55 -4.64; Al -4.22 1.55 4.64; Al 4.22 1.55 4.64; Al 4.22 1.55 -4.64; Al 0.00 4.30 5.55; Al 0.00 4.30 -5.55; Al -2.11 0.86 -6.66; Al -2.11 0.86 6.66; Al 2.11 0.86 6.66; Al 2.11 0.86 -6.66; Ru -4.22 -0.58 6.11; Ru -4.22 -0.58 -6.11; Ru 4.22 -0.58 6.10; Ru 4.22 -0.58 -6.11; Ru 0.00 2.23 7.12; Ru 0.00 2.23 -7.12; Ru 0.00 -6.21 4.16; Ru 0.00 -6.22 -4.16; Al 0.00 -2.72 7.57; Al 0.00 -2.72 -7.57; Ru -2.11 -1.28 8.05; Ru 2.11 -1.28 8.05; Ru -2.11 -1.28 -8.05; Ru 2.11 -1.28 -8.05; Ru -2.11 -4.10 7.12; Ru -2.11 -4.09 -7.12; Ru 2.11 -4.10 7.12; Ru 2.11 -4.09 -7.12; Al 0.00 0.10 8.53; Al 0.00 0.10 -8.53; Al 0.00 -5.47 6.66; Al 0.00 -5.47 -6.66; Al -2.11 3.61 7.57; Al 2.11 3.61 7.57; Al -2.11 3.61 -7.57; Al 2.11 3.61 -7.57; Ru 0.00 5.05 8.05; Ru 0.00 5.05 -8.05; Al -4.22 0.10 -8.53; Al -4.22 0.10 8.53; Al 4.22 0.10 8.53; Al 4.22 0.10 -8.53; Ru -2.11 1.53 -9.27; Ru -2.11 1.53 9.27; Ru 2.11 1.53 9.27; Ru 2.11 1.53 -9.27; Al 0.00 3.04 9.56; Al 0.00 3.04 -9.56; Ru 0.00 -2.01 10.02; Ru 0.00 -2.01 -10.03; Al -2.11 -3.29 9.56; Al 2.11 -3.29 9.56; Al -2.11 -3.29 -9.56; Al 2.11 -3.29 -9.56; Ru 0.00 -4.80 -9.28; Ru 0.00 -4.80 9.28; Al -2.11 -0.64 10.54; Al 2.11 -0.64 10.54; Al -2.11 -0.64 -10.55; Al 2.11 -0.64 -10.55; Ru 0.00 0.96 10.95; Ru 0.00 0.96 -10.95; Ru -4.22 -2.01 10.02; Ru -4.22 -2.01 -10.03; Ru 4.22 -2.01 10.02; Ru 4.22 -2.01 -10.03; Ru -4.22 0.96 10.95; Ru -4.22 0.96 -10.95; Ru 4.22 0.96 10.95; Ru 4.22 0.96 -10.95; Al 0.00 5.68 10.54; Al 0.00 5.68 -10.55; Al 0.00 -1.19 12.21; Al -2.11 2.23 12.21; Al 2.11 2.23 12.21; Ru -2.11 -2.70 12.21; Ru 2.11 -2.70 12.21; Ru 0.00 3.63 12.21; Al 0.00 -4.10 12.21; Al -4.22 -1.19 12.21; Al 4.22 -1.19 12.21"}, "run_times": ["relaxations with the learned potential PET-MAD, which propose the guest's sites, 3 runs (128 to 144 atoms): 70 to 152 s each on 16 vCPUs (AMD EPYC, Intel Xeon).", "r²SCAN relaxation, 8 runs (128 to 144 atoms): 93 to 270 s each on 8 vCPUs (AMD EPYC).", "r²SCAN single point, with a search for lower electronic states, in the DFT code, 5 runs (128 to 144 atoms): 162 to 560 s each on 16 vCPUs (AMD EPYC).", "r²SCAN single point, with a search for lower electronic states, in the DFT code, 3 runs (128 to 144 atoms): 28 to 94 s each on one H200.", "PBEsol stresses of the perfect crystal, for its lattice, in the DFT code (2 atoms): 5 s on 16 vCPUs (AMD EPYC).", "PBEsol single point, with a search for lower electronic states, in the DFT code, 5 runs (128 to 144 atoms): 84 to 4,389 s each on 16 vCPUs (AMD EPYC, Intel Xeon).", "PBEsol single point, with a search for lower electronic states, in the DFT code, 2 runs (128 to 144 atoms): 17 to 43 s each on one H200.", "RPBE stresses of the perfect crystal, for its lattice, in the DFT code (2 atoms): 5 s on 16 vCPUs (AMD EPYC).", "RPBE single point, with a search for lower electronic states, in the DFT code, 5 runs (128 to 144 atoms): 141 to 1,234 s each on 16 vCPUs (AMD EPYC, Intel Xeon).", "RPBE single point, with a search for lower electronic states, in the DFT code (128 atoms): 21 s on one H100.", "r²SCAN relaxation, 8 runs (144 atoms): 237 to 821 s each on 16 vCPUs (AMD EPYC, Intel Xeon).", "r²SCAN single point, with a search for lower electronic states, in the DFT code, 3 runs (144 atoms): 1,032 to 1,435 s each on 32 vCPUs (Intel Xeon).", "RPBE single point, with a search for lower electronic states, in the DFT code (144 atoms): 45 s on one H200."]}